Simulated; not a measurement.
{"formula": "BaCaMgAsP", "space_group": "Cmc2_1", "property": "Seebeck coefficient against doping and temperature", "of": {"carriers": "holes"}, "method": {"name": "Boltzmann equation at a constant relaxation time, on r²SCAN's bands with spin–orbit coupling and without rVV10", "program": "The DFT code and BoltzTraP2 26.3.1", "known_error": "In our only tests with gaps over 1 eV in r²SCAN, on three oxides and TiCoSb, whose gaps reach 2.2 eV, it fell short of all 14 measured coefficients, typically by a third. Our checks add no k-points between the lines that a note describes, so a value can occasionally be off by several times what they show, above all where many bands cross near an edge, as in a supercell."}, "notes": ["Each mass is that of one parabolic band with as many holes and the same conductivity or Seebeck coefficient.", "The values without an axis are for grains of all orientations side by side.", "While one sign of carrier conducts, the coefficient depends on how the relaxation time changes with energy, and not on its length. The second set of values has scattering in proportion to the density of states, which in doped crystals missed measurements by more, nearly always falling short, and sometimes had the wrong sign.", "Doping only moves the Fermi level in the static crystal's bands, which is crude at 10²¹ per cm³. Phonon drag and polarons are left out, and whether the crystal can be so doped or so heated isn't calculated."], "caution": "Some of these results are doubtful; see the notes after them.", "structure": {"cell": {"a": 4.394, "b": 17.381, "c": 7.118}, "sites": [["Ba", "4a", 0, 0.2018, 0], ["Ca", "4a", 0, 0.0287, 0.309], ["Mg", "4a", 0, 0.4066, 0.1412], ["As", "4a", 0, 0.4443, 0.5171], ["P", "4a", 0, 0.1613, 0.5511]], "relaxed_in": "r²SCAN+rVV10", "starting_structure": "a calculated one from the Open Quantum Materials Database"}, "values": {"net_doping_per_cm3": [1e+18, 1e+19, 1e+20, 1e+21], "seebeck_coefficient_microvolt_per_K": {"300 K": [436, 246, 104, 28], "600 K": [552, 356, 179, 60], "900 K": [594, 421, 234, 91]}, "seebeck_coefficient_with_scattering_by_density_of_states_microvolt_per_K": {"300 K": [368, 177, 38, -1], "600 K": [468, 273, 102, 7], "900 K": [491, 336, 153, 22]}, "seebeck_coefficient_by_axis_microvolt_per_K": {"a": {"300 K": [442, 252, 109, 46], "600 K": [564, 369, 194, 89], "900 K": [565, 447, 262, 128]}, "b": {"300 K": [414, 221, 58, 87], "600 K": [508, 312, 138, 152], "900 K": [578, 416, 246, 184]}, "c": {"300 K": [438, 248, 108, 16], "600 K": [553, 358, 179, 38], "900 K": [605, 414, 224, 60]}}, "conductivity_over_relaxation_time_1e18_per_ohm_m_s": {"300 K": [0.054, 0.53, 4.4, 25], "600 K": [0.043, 0.43, 3.8, 24], "900 K": [0.036, 0.35, 3.3, 23]}, "conductivity_over_relaxation_time_by_axis_1e18_per_ohm_m_s": {"a": {"300 K": [0.029, 0.28, 2.5, 20], "600 K": [0.025, 0.24, 2.3, 19], "900 K": [0.024, 0.22, 2.1, 19]}, "b": {"300 K": [0.019, 0.18, 1.1, 4.4], "600 K": [0.011, 0.11, 0.8, 5.4], "900 K": [0.0083, 0.079, 0.69, 6.4]}, "c": {"300 K": [0.11, 1.1, 9.6, 52], "600 K": [0.094, 0.93, 8.4, 48], "900 K": [0.077, 0.76, 7.1, 43]}}, "undoped_seebeck_coefficient_microvolt_per_K": {"600 K": -212, "900 K": -175}, "undoped_seebeck_coefficient_with_scattering_by_density_of_states_microvolt_per_K": {"600 K": -463, "900 K": -361}, "undoped_seebeck_coefficient_by_axis_microvolt_per_K": {"a": {"600 K": -736, "900 K": -529}, "b": {"600 K": -383, "900 K": -287}, "c": {"600 K": 523, "900 K": 349}}, "undoped_conductivity_over_relaxation_time_1e18_per_ohm_m_s": {"600 K": 0.00017, "900 K": 0.0091}, "undoped_conductivity_over_relaxation_time_by_axis_1e18_per_ohm_m_s": {"a": {"600 K": 0.00026, "900 K": 0.014}, "b": {"600 K": 5.6e-05, "900 K": 0.0027}, "c": {"600 K": 0.0002, "900 K": 0.01}}, "undoped_carriers_of_each_sign_per_cm3": {"600 K": 1600000000000000.0, "900 K": 9.5e+16}, "fermi_level_below_the_valence_band_top_eV": {"300 K": [-0.07, 0.0, 0.1, 0.34], "600 K": [-0.2, -0.08, 0.06, 0.32], "900 K": [-0.36, -0.18, 0.01, 0.3]}, "conductivity_mass_in_electron_masses": {"300 K": [0.52, 0.53, 0.64, 1.1], "600 K": [0.65, 0.66, 0.74, 1.2], "900 K": [0.79, 0.8, 0.85, 1.2]}, "seebeck_mass_in_electron_masses": {"300 K": [0.64, 0.66, 0.81, 0.94], "600 K": [0.78, 0.79, 0.86, 1.0], "900 K": [0.88, 0.88, 0.92, 1.1]}, "highest_power_factor_over_relaxation_time_1e10_W_per_m_K2_s": {"300 K": 4.8, "600 K": 13, "900 K": 22}, "doping_at_that_power_factor_per_cm3": {"300 K": 1e+20, "600 K": 2e+20, "900 K": 3e+20}, "seebeck_coefficient_at_that_power_factor_microvolt_per_K": {"300 K": 95, "600 K": 140, "900 K": 150}, "with_a_coefficient_of_at_least_100_microvolt_per_K": {"highest_power_factor_over_relaxation_time_1e10_W_per_m_K2_s": {"300 K": 4.8}, "doping_at_that_power_factor_per_cm3": {"300 K": 1e+20}, "seebeck_coefficient_at_that_power_factor_microvolt_per_K": {"300 K": 101}}, "gap_of_these_bands_eV": 1.04}, "ground_state": {"method": "r²SCAN+rVV10", "program": "dft", "energy_above_hull_meV_per_atom": 4, "magnetic_order": "none"}, "notes_on_the_results": {"notes": ["The undoped crystal's own electrons and holes change the coefficient by 10 μV/K or more up to 10¹⁸ per cm³ at 900 K, and the second set's often at heavier doping and lower temperature too. Those values hang on the gap, and on giving electrons and holes the same relaxation time. r²SCAN usually makes a gap too narrow. HSE06 gives these bands a gap of 1.29 eV.", "The bands have a gap of 1.04 eV, against a gap of 1.05 eV without spin–orbit coupling.", "Within 0.3 eV of their top, the valence bands have maxima at Γ (one valley) and at Γ (one valley, 0.27 eV lower).", "The sums count the calculated bands' states within 1.2 eV of the band edges, with BoltzTraP2's limit on the Fermi function's argument (fd._FD_XMAX) set to 60. For the second set, our script finds the mean squared velocity at each energy in bins of 0.005 meV, on up to eight randomly shifted k-meshes.", "BoltzTraP2 interpolated the bands from 375 k-points that symmetry leaves distinct, and misses further points near the edges by about 1 meV. The crystal's lattice planes lie up to 8.7 Å apart, so each k-point near a band edge was put on a line of 12 across the zone, at right angles to those planes. As a check, the sums were repeated with lines of half as many, and with a Fourier series that is smoother from one line to the next, each time with other random shifts. That changes the given tables of Seebeck coefficients and conductivities by 1% or less, with a coefficient's size taken as at least 86 μV/K and at most 500.", "The undoped values hang on the gap, and the coefficient above all on the assumption that electrons and holes have the same relaxation time. At 600 and 900 K they hold only for a perfect crystal, since a real one's defects can outnumber so few carriers. At 300 K so few carriers cross the gap that they aren't given.", "The highest power factor is sought among the dopings of 10¹⁷ to 10²¹ per cm³ that give the coefficient the carriers' own sign, and leave the Fermi level within 0.5 eV of the gap. At 300 K its coefficient is under 100 μV/K in size, so the carriers' own conduction of heat would leave a poor thermoelectric.", "The remaining notes are on the crystal's structure and ground state.", "At its size, the gap in r²SCAN+rVV10 is typically 20 to 40% too narrow, by our tests, and can be under half the real one."]}, "run_times": {"this_property": ["r²SCAN single point, 2 runs (10 atoms): 15 s (40 k-points) and 27 s (162 k-points) on 4 vCPUs (AMD EPYC).", "r²SCAN single point with band energies, 2 runs (10 atoms, 40 k-points): 12 s (bands at 8 k-points) and 29 s (bands at 63 k-points) on 4 vCPUs (AMD EPYC).", "r²SCAN+SOC single point with band energies, 3 runs (10 atoms, 40 k-points): from 23 s (bands at 40 k-points) to 45 s (bands at 89 k-points) on 16 vCPUs (AMD EPYC), summing to 1.8 min.", "r²SCAN+SOC single point with band energies (10 atoms, 40 k-points, bands at 198 k-points): 2.8 min on 16 vCPUs (Intel Xeon).", "BoltzTraP2, band interpolation and Boltzmann transport, 3 runs (10 atoms, 16 bands): from 13 s (375 irreducible k-points) to 15 s (264 irreducible k-points) on 4 vCPUs (AMD EPYC), summing to 43 s.", "BoltzTraP2, band interpolation and search for valleys (10 atoms, 16 bands, 183 irreducible k-points): 2 s on 4 vCPUs (AMD EPYC).", "Together these used 82 vCPU-minutes."]}}